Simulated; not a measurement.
{"formula": "La2Hf2O7", "space_group": "P2_1", "property": "refractive index and optical absorption", "method": {"name": "r²SCAN by independent particles, moved to HSE06's gap, without excitons, local fields, phonons or spin–orbit coupling", "program": "dft", "known_error": "In our tests on 54 crystals with direct gaps over 1.2 eV, it missed the refractive index measured below the gap by 3% on average, while Abbe numbers were about a quarter too high, and absorption near the edge was often only half the measured."}, "notes": ["r²SCAN misplaces the f levels of La, so the transitions from or to them are unreliable.", "The remaining notes are on the crystal's structure and ground state.", "The gap in r²SCAN is typically 20 to 30% too narrow, by our tests."], "structure": {"cell": {"a": 8.038, "b": 5.726, "c": 13.765, "beta": 98.4}, "sites": [["La", "2a", 0.1425, 0, 0.069], ["La", "2a", 0.2278, 0.4459, 0.4052], ["La", "2a", 0.2815, 0.9353, 0.6204], ["La", "2a", 0.3566, 0.441, 0.9014], ["Hf", "2a", 0.0294, 0.4462, 0.6141], ["Hf", "2a", 0.0769, 0.9481, 0.8173], ["Hf", "2a", 0.4163, 0.4544, 0.1792], ["Hf", "2a", 0.4729, 0.9464, 0.3836], ["O", "2a", 0.0165, 0.1322, 0.6816], ["O", "2a", 0.0485, 0.7262, 0.5167], ["O", "2a", 0.0852, 0.2183, 0.9137], ["O", "2a", 0.1184, 0.6634, 0.7219], ["O", "2a", 0.1283, 0.7259, 0.9295], ["O", "2a", 0.1753, 0.3622, 0.1986], ["O", "2a", 0.2245, 0.0196, 0.3953], ["O", "2a", 0.2712, 0.3574, 0.5849], ["O", "2a", 0.3255, 0.0446, 0.802], ["O", "2a", 0.3774, 0.7514, 0.1067], ["O", "2a", 0.4078, 0.2444, 0.0595], ["O", "2a", 0.4293, 0.6257, 0.3206], ["O", "2a", 0.461, 0.7261, 0.5182], ["O", "2a", 0.4924, 0.6596, 0.7255]], "relaxed_in": "r²SCAN", "starting_structure": "a calculated one from the Materials Project"}, "values": {"refractive_index_at_long_wavelengths": 2.02, "electronic_permittivity": 4.08, "refractive_index_at_589_nm": 2.05, "refractive_index_at_589_nm_by_polarisation": {"perpendicular to the ab plane": 2.03, "along a": 2.05, "along b": 2.08}, "birefringence_at_long_wavelengths": 0.043, "birefringence_at_589_nm": 0.045, "abbe_number": 43, "onset_of_direct_absorption_at_1_per_μm_eV": 5.96, "onset_above_band_gap_eV": 0.08, "onset_of_direct_absorption_at_10_per_μm_eV": 6.27, "direct_absorption_at_589_nm_per_μm": 0, "efficiency_of_an_ideal_solar_cell_0.5_μm_thick_by_direct_absorption_percent": 0.0}, "ground_state": {"method": "r²SCAN", "program": "dft", "energy_above_hull_meV_per_atom": 40, "magnetic_order": "none"}, "notes_on_the_results": {"notes": ["Every transition is moved up by 1.02 eV, which makes the least direct gap 5.88 eV, as in HSE06. That is also its band gap.", "The transition across r²SCAN's least direct gap, at Γ, is weak: its Kane energy 2|p|²/m is 0.02 eV, as a mean over polarisations. That is summed over the 2 transitions within about 0.03 eV of the lowest. The first transition at that point whose mean Kane energy is 1 eV or more lies 0.70 eV higher.", "Some polarisation reaches 1 per μm at 5.93 eV, and at 6.02 eV all of them do, a spread of 0.09 eV. The first polarisation lies nearly perpendicular to the bc plane and the last along b, 90° apart.", "Up to 13 eV, the mean ε₂, smoothed, has a peak of 6.1 at 9.0 eV.", "The onsets share the error of HSE06's gap. In our tests on crystals other than halides to which it gave 4 to 6 eV, HSE06 missed 14 measured band gaps by 0.4 eV on average, nearly always too narrow, and 28 edges of absorption by as much, either way.", "The remaining notes are on the crystal's structure and ground state.", "The crystal lies 40 meV per atom above another structure of this formula, one from the Materials Project in space group Fd-3m."]}, "run_times": {"this_property": ["HSE06 single point with band energies (44 atoms, 12 k-points, bands at 9 k-points): 2.2 min on 32 vCPUs (AMD EPYC).", "r²SCAN single point with independent-particle optics, 2 runs (44 atoms, 32 k-points): 69 s (1 k-point for the optics, 219 empty bands) and 29 min (269 empty bands) on 16 vCPUs (AMD EPYC).", "Together these used 9.2 vCPU-hours."]}}